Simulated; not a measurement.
{"material": "amorphous Sc₂O₃", "defect": "H in place of O", "method": "These results are calculated by density functional theory, in the hybrid HSE06 unless a key names another functional. The film is modelled by 6 periodic cells, with no surface, which were chosen from 11 for a low energy and a wide gap. First the learned potential PET-MAD-S 1.6 quenched them from the melt at about 300 K/ps, with springs to keep hot anions from pairing. r²SCAN then aged each by keeping whichever of over 100 local disturbances lowered it, and r²SCAN+rVV10 relaxed it to zero stress. Plain r²SCAN then relaxed its atoms once more. Each site is a random O atom of a cell. The film only relaxes about the defect, and isn't melted or annealed with it, so an impurity that was there during growth may be bonded otherwise. Our plane-wave PAW DFT code relaxed each charge at fixed volume and spin, first in r²SCAN (500 eV) from distorted starts and from the neighbouring charges' structures, and then in HSE06 (450 eV) from the best of those, at Γ. Spin–orbit coupling and zero-point motion are left out. Charged cells have Kumagai and Oba's correction, and vertical levels that of Gake et al., both in our own code, with the film's dielectric constants from perturbation theory in r²SCAN, at Γ in one to three of its cells.", "known_error": "In our tests, mostly on vacancies, H and main-group guests in oxides and nitrides, a site's thermodynamic level in HSE06 moved by 0.05 eV in VASP at the same structures (root mean square), by 0.2 in a cell four times as large, and by 0.2 with 60% more starts, which moved a mean of six sites by 0.1. Most hardly moved, and a few by 1 eV or more. Those starts moved HSE06's vertical levels by 0.4 eV, and formation energies in both HSE06 and r²SCAN by 0.2, apart from two sites in Si₃N₄. Where we compared them, HSE06's gaps of such cells lay from about 1.5 eV under measured ones (SiO₂ and AlN) to about 1 over (Nb₂O₅), so whether a level near an edge is in a real film's gap isn't settled.", "check_against_measurements": "In HSE06, eleven vertical levels in amorphous oxides were 0.9 eV from measured absorption, photoemission and detrapping energies (root mean square), which misses our bar of 0.6, though an absorption also has the attraction that these leave out. The error in a change was 1.2 eV, against 2.1 for predicting none. HSE06's thermodynamic levels in two silicate glasses failed against redox potentials in melts: under 80% of pairs were in order, and changes were worse than predicting none. A melt compensates each charge and these cells don't, and the errors follow the defect's charge, by about 1 eV for each unit.", "definitions": "A level is the Fermi level at which two relaxed charges are equal in energy, whatever barrier lies between them. A vertical level keeps the atoms of its first charge, and has no attraction between electron and hole. Each method's edges are its own highest filled and lowest empty levels of the same cell with nothing added. They can be tail states, and they and the film's own traps can lie on the miscoordinated atoms that a fast quench leaves. U is the level at which a charge gains an electron less that at which it loses one. It is given only at sites where every carrier is on or beside the defect, so its mean needn't be the difference of the mean levels. A carrier counts as spread if under about half of it lies in a sphere of 15 atoms' volume. So small a cell can't hold a shallow, hydrogen-like state. A state with no unpaired electron is spin-restricted. Each method has its own state of each charge, which is the lowest that it found, except that one with a spread carrier has to be 0.7 eV lower to count, and one with a carrier trapped elsewhere 0.5 eV. Charges that weren't tried can be lower, as the film itself can trap further carriers. A bond is any contact within 0.45 Å of the covalent radii's sum that no third atom bridges at over 80°. Formation energies have the Fermi level at the method's own valence edge, and exchange atoms with H₂ molecules and O₂ molecules. They leave out what the glass itself gained, where undoing the defect shows a gain. An atom's spin or share is that in its Voronoi cell.", "charges_tried": ["+1", "0", "−1"], "site": "1 of 6", "place_angstrom": [7.9, 6.44, 2.11], "bonds_of_the_O_that_was_there_in_r2scan": "Sc at 2.15, Sc at 2.17, Sc at 2.19, Sc at 2.42, Sc at 2.43 Å", "the_host_cells_atoms_by_number_of_bonds_in_r2scan": {"O": {"3": 4, "4": 51, "5": 8}, "Sc": {"5": 5, "6": 28, "7": 9}}, "structure_before_relaxing_made_from_the_r2scan_host": {"lattice_angstrom": [[10.587, -0.174, -0.213], [-0.176, 10.63, -0.289], [-0.214, -0.291, 10.99]], "positions_angstrom": {"O1": [7.48, 3.01, 3.2], "O2": [3.32, 0.96, 7.5], "O3": [-0.55, 3.0, 2.89], "O4": [5.88, 6.0, 7.72], "O5": [9.11, 4.94, 4.16], "O6": [10.63, 7.21, -0.68], "O7": [1.96, 3.74, 3.18], "O8": [6.01, 0.62, 4.4], "O9": [0.87, 6.06, 4.44], "O10": [5.99, 0.37, 7.21], "O11": [0.23, 1.88, 7.98], "O12": [7.01, 1.21, 1.12], "O13": [8.42, 7.66, 8.18], "O14": [2.43, 4.16, 0.59], "O15": [3.97, 6.04, 3.98], "O16": [9.09, 2.67, 5.72], "O17": [1.48, 0.94, 2.59], "O18": [4.4, 0.67, 1.98], "O19": [3.49, 9.2, 10.51], "O20": [4.55, 3.31, 3.71], "O21": [0.5, -0.66, 5.64], "O22": [2.6, 6.56, 9.96], "O23": [5.33, 4.01, 9.64], "O24": [2.89, 8.97, 2.22], "O25": [9.31, 7.38, 5.75], "O26": [5.19, 6.77, 10.14], "O27": [-0.22, 4.79, 1.1], "O28": [3.44, 3.02, 5.84], "O29": [7.9, 5.2, 9.62], "O30": [2.44, 8.06, 5.37], "O31": [6.29, 8.31, 6.71], "O32": [9.21, 9.9, 1.28], "O33": [9.3, -0.58, 9.27], "O34": [10.46, 4.31, 9.16], "O35": [2.51, 6.45, 1.64], "O36": [7.63, 8.29, 3.86], "O37": [5.74, 8.94, 1.67], "O38": [5.2, 6.13, 1.6], "O39": [1.0, 9.9, 7.99], "O40": [2.87, 3.74, 8.76], "O41": [10.04, 1.95, 0.08], "O42": [3.47, 8.77, 7.67], "O43": [2.17, 1.66, -0.06], "O44": [3.41, 0.31, 4.92], "O45": [8.41, 10.31, 6.4], "O46": [7.67, 4.02, 0.64], "O47": [0.85, 4.42, 6.59], "O48": [7.68, 2.36, 9.05], "O49": [4.76, 1.13, 10.14], "O50": [6.19, 9.74, 9.3], "O51": [3.43, 5.86, 6.79], "O52": [4.94, 3.3, 1.1], "O53": [5.1, 8.5, 4.46], "O54": [0.17, 8.19, 3.0], "O55": [0.59, 7.31, 7.88], "O56": [0.76, 9.56, 10.6], "O57": [7.57, 7.7, 10.86], "O58": [9.23, 0.4, 3.84], "O59": [1.06, 2.11, 5.28], "O60": [6.05, 3.31, 6.33], "O61": [6.46, 5.66, 4.92], "O62": [8.41, 4.9, 7.05], "Sc63": [0.43, 0.69, 9.72], "Sc64": [6.79, 9.69, 5.19], "Sc65": [2.12, 2.69, 7.25], "Sc66": [1.84, 8.38, 9.21], "Sc67": [9.62, 8.96, -0.51], "Sc68": [0.35, 4.0, 4.53], "Sc69": [4.34, 7.64, 6.19], "Sc70": [6.87, 6.0, 0.25], "Sc71": [2.42, 10.6, 0.84], "Sc72": [9.07, 3.46, 10.37], "Sc73": [7.63, 3.8, 5.05], "Sc74": [2.07, 7.37, 3.38], "Sc75": [7.68, 0.33, 8.44], "Sc76": [1.48, 6.38, 6.34], "Sc77": [4.59, -0.18, 8.61], "Sc78": [3.7, 4.7, 2.22], "Sc79": [9.48, 6.92, 3.88], "Sc80": [7.75, 8.57, 1.82], "Sc81": [3.38, 2.72, 10.42], "Sc82": [9.91, 3.48, 7.35], "Sc83": [4.92, 1.54, 5.99], "Sc84": [3.99, 7.6, 0.64], "Sc85": [2.63, 2.05, 4.07], "Sc86": [4.37, 9.93, 3.23], "Sc87": [5.88, 6.88, 3.39], "Sc88": [9.96, 0.89, 5.66], "Sc89": [6.76, 4.19, 8.17], "Sc90": [5.75, 2.14, 2.66], "Sc91": [8.86, 1.32, 2.06], "Sc92": [9.84, 8.84, 7.05], "Sc93": [1.0, 2.92, 1.47], "Sc94": [9.56, 6.1, 8.72], "Sc95": [1.3, 5.83, 0.1], "Sc96": [4.56, 4.62, 5.35], "Sc97": [8.75, 4.43, 2.25], "Sc98": [5.46, 10.43, 0.2], "Sc99": [2.15, 9.95, 6.21], "Sc100": [6.19, 2.47, 10.73], "Sc101": [4.03, 5.48, 8.83], "Sc102": [7.51, 6.69, 6.39], "Sc103": [6.52, 7.75, 8.96], "Sc104": [0.09, 10.14, 3.21], "H105": [7.9, 6.44, 2.11]}}, "gap_in_hse06_ev": 5.59, "gap_in_r2scan_ev": 4.3, "levels": [{"charges": "+1/0", "above_valence_edge_in_hse06_ev": 4.77, "below_conduction_edge_in_hse06_ev": 0.82, "above_valence_edge_in_r2scan_ev": 3.85, "notes_on_hse06": ["Here the spin changes on the atoms beside the H, and hardly on the H itself."]}, {"charges": "0/−1", "above_valence_edge_in_hse06_ev": 4.88, "below_conduction_edge_in_hse06_ev": 0.71, "above_valence_edge_in_r2scan_ev": 4.07, "notes_on_hse06": ["Here the spin changes on the atoms beside the H, and hardly on the H itself."]}], "vertical_levels": [{"from_charge": "0", "to_charge": "+1", "above_valence_edge_in_hse06_ev": 3.54, "below_conduction_edge_in_hse06_ev": 2.05}, {"from_charge": "−1", "to_charge": "0", "above_valence_edge_in_hse06_ev": 3.96, "below_conduction_edge_in_hse06_ev": 1.62}], "u_by_charge_in_hse06_ev": {"0": 0.11}, "gained_by_the_glass_itself_in_hse06_ev": 0.02, "states_in_hse06": [{"charge": "+1", "unpaired_electrons": 0, "lowest_of_the_charges_tried_at_fermi_levels": "below 4.77 eV", "formation_energy_in_hse06_ev": 1.08, "formation_energy_in_r2scan_ev": 2.13, "correction_included_in_hse06_ev": 0.04, "bonds_of_the_added_H": "Sc at 2.22, Sc at 2.25, Sc at 2.32 Å", "unpaired_electrons_tried_in_either_method": [0], "starts": {"HSE06": 1, "r²SCAN": 8}, "largest_force_ev_per_angstrom": 0.021, "relaxed_positions_of_atoms_that_moved_over_0.15_angstrom": {"O3": [-0.62, 2.85, 2.85], "O23": [5.4, 4.12, 9.71], "O36": [7.6, 8.1, 3.72], "O41": [10.17, 2.04, -0.18], "O58": [9.07, 0.25, 4.05], "Sc70": [6.74, 5.88, 0.08], "Sc91": [8.59, 1.27, 2.44], "Sc97": [8.8, 4.29, 2.21], "H105": [8.04, 6.36, 1.95]}}, {"charge": "0", "unpaired_electrons": 1, "carriers": "on or beside the defect", "lowest_of_the_charges_tried_at_fermi_levels": "above 4.77 eV and below 4.88 eV", "formation_energy_in_hse06_ev": 5.85, "formation_energy_in_r2scan_ev": 5.98, "bonds_of_the_added_H": "Sc at 2.12, Sc at 2.18, Sc at 2.19 Å", "atoms_with_most_spin": [{"atom": "Sc80", "spin": 0.24, "from_the_added_atom_angstrom": 2.2, "bonds": "O at 2.03, O at 2.04, O at 2.04, O at 2.10, H at 2.19 Å"}, {"atom": "Sc70", "spin": 0.2, "from_the_added_atom_angstrom": 2.8, "bonds": "O at 2.06, O at 2.13, O at 2.15, O at 2.15, O at 2.25, O at 2.46 Å"}, {"atom": "Sc87", "spin": 0.18, "from_the_added_atom_angstrom": 3.2, "bonds": "O at 2.05, O at 2.06, O at 2.08, O at 2.14, O at 2.22, O at 2.73 Å"}, {"atom": "H105", "spin": 0.14}], "other_minima": [{"uncorrected_energy_over_this_in_hse06_ev": 0.09, "unpaired_electrons": 1}], "unpaired_electrons_tried_in_either_method": [1], "starts": {"HSE06": 2, "r²SCAN": 13}, "largest_force_ev_per_angstrom": 0.036, "relaxed_positions_of_atoms_that_moved_over_0.15_angstrom": {"O36": [7.6, 8.11, 3.81], "O41": [10.17, 2.04, -0.18], "O54": [0.3, 8.27, 3.08], "O58": [9.08, 0.27, 4.06], "Sc70": [6.74, 5.97, 0.15], "Sc79": [9.63, 6.9, 3.88], "Sc91": [8.6, 1.28, 2.44], "H105": [8.66, 6.51, 2.05]}}, {"charge": "−1", "unpaired_electrons": 0, "carriers": "on or beside the defect", "lowest_of_the_charges_tried_at_fermi_levels": "above 4.88 eV", "formation_energy_in_hse06_ev": 10.72, "formation_energy_in_r2scan_ev": 10.06, "correction_included_in_hse06_ev": 0.13, "bonds_of_the_added_H": "Sc at 1.99, Sc at 2.11, Sc at 2.17 Å", "other_minima": [{"uncorrected_energy_over_this_in_hse06_ev": 0.24, "unpaired_electrons": 2, "carriers": "some away from the defect"}, {"uncorrected_energy_over_this_in_hse06_ev": 0.42, "unpaired_electrons": 0}], "unpaired_electrons_tried_in_either_method": [0, 2], "starts": {"HSE06": 3, "r²SCAN": 21}, "largest_force_ev_per_angstrom": 0.021, "relaxed_positions_of_atoms_that_moved_over_0.15_angstrom": {"O36": [7.63, 8.13, 3.82], "O38": [5.04, 6.12, 1.55], "O41": [10.18, 2.04, -0.16], "O54": [0.39, 8.34, 3.18], "O58": [9.1, 0.35, 4.06], "Sc64": [6.91, 9.63, 5.1], "Sc70": [6.67, 5.89, 0.18], "Sc79": [9.7, 6.96, 3.92], "Sc80": [7.75, 8.37, 1.81], "Sc91": [8.6, 1.38, 2.44], "Sc97": [8.79, 4.59, 2.18], "H105": [9.09, 6.67, 2.04]}}]}